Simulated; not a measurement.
{"formula": "CsK2ScF6", "space_group": "P2_1/c", "property": "refractive index and optical absorption", "method": {"name": "r²SCAN by independent particles, moved to HSE06's gap, without excitons, local fields, phonons or spin–orbit coupling", "program": "dft", "known_error": "In our tests on 54 crystals with direct gaps over 1.2 eV, it missed the refractive index measured below the gap by 3% on average, while Abbe numbers were about a quarter too high, and absorption near the edge was often only half the measured."}, "notes": ["The onsets rest on HSE06's gap, which is too narrow in such halides, and leave out excitons, which lower a real edge and so take back part of that error. In our tests on five, that gap lay from 1.5 eV under the measured edge of absorption to 0.3 above it.", "The remaining notes are on the crystal's structure and ground state.", "The gap of a halide in r²SCAN is typically 25 to 35% too narrow, by our tests."], "structure": {"cell": {"a": 6.273, "b": 6.842, "c": 10.791, "beta": 124.12}, "sites": [["Cs", "2a", 0, 0, 0], ["K", "4e", 0.218, 0.0284, 0.7257], ["Sc", "2d", 0.5, 0, 0.5], ["F", "4e", 0.2057, 0.1463, 0.4818], ["F", "4e", 0.2432, 0.7175, 0.8779], ["F", "4e", 0.4322, 0.1262, 0.3109]], "relaxed_in": "r²SCAN", "starting_structure": "a calculated one from the Alexandria database"}, "values": {"refractive_index_at_long_wavelengths": 1.44, "electronic_permittivity": 2.08, "refractive_index_at_589_nm": 1.45, "birefringence_at_long_wavelengths": 0.006, "birefringence_at_589_nm": 0.007, "abbe_number": 84, "onset_of_direct_absorption_at_1_per_μm_eV": 8.64, "onset_above_band_gap_eV": 0.25, "onset_of_direct_absorption_at_10_per_μm_eV": 9.29, "direct_absorption_at_589_nm_per_μm": 0, "efficiency_of_an_ideal_solar_cell_0.5_μm_thick_by_direct_absorption_percent": 0.0}, "ground_state": {"method": "r²SCAN", "program": "dft", "energy_above_hull_meV_per_atom": 40, "magnetic_order": "none"}, "notes_on_the_results": {"notes": ["Every transition is moved up by 1.29 eV, which makes the least direct gap 8.51 eV, as in HSE06. The band gap in HSE06 is 8.40 eV, and without phonons nothing is absorbed between the two.", "The transition across r²SCAN's least direct gap, at Γ, is forbidden or nearly so: its Kane energy 2|p|²/m is under 0.01 eV. The first transition at that point whose mean Kane energy is 1 eV or more lies 0.10 eV higher.", "Some polarisation reaches 1 per μm at 8.62 eV, and at 8.73 eV all of them do, a spread of 0.11 eV. The first polarisation lies at 52° from c and the last at 8° from a, 64° apart.", "Up to 16 eV, the mean ε₂, smoothed by 0.1 eV, has 5 peaks, of which the lowest in energy and the most prominent are 3.2 at 9.7 eV, 0.90 at 10.3 eV, 2.6 at 11.7 eV and 3.1 at 15.2 eV."]}, "run_times": {"this_property": ["HSE06 single point with band energies (20 atoms, 18 k-points, bands at 6 k-points): 13 s on 16 vCPUs (Intel Xeon).", "r²SCAN single point with independent-particle optics (20 atoms, 48 k-points, 24-point k-mesh for the optics, 176 bands, k·p interpolation between the k-points): 2.5 min on 4 vCPUs (Intel Xeon).", "r²SCAN single point with independent-particle optics (20 atoms, 48 k-points, 1 k-point for the optics, 64 empty bands): 59 s on 4 vCPUs (Intel Xeon).", "Together these used 17 vCPU-minutes."]}}